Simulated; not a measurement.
{"formula": "CdIn2Te4", "space_group": "I-4", "property": "an insulator's gap by GW with its levels iterated, and r²SCAN's screening held", "method": {"name": "evGW₀, starting from the crystal as relaxed in r²SCAN+rVV10", "program": "VASP 6.6.1; our DFT code", "as_run": ["evGW₀, by VASP on top of our DFT code's G₀W₀, on the structure that r²SCAN+rVV10 relaxed in our DFT code, without spin–orbit coupling or phonons. The levels in G are iterated, while the orbitals and the screening stay r²SCAN's."], "by_quantity": ["band gap, least direct gap: evGW₀"], "in_general": "The quasiparticle levels are put back into the Green's function until they reproduce themselves, while the orbitals and the screening stay r²SCAN's. That suits s and p semiconductors, and fails where r²SCAN's bands are poor. Spin–orbit coupling and phonons are left out. On nine simple solids it missed measured gaps, with phonons' effect removed, by 0.1 eV on average and 0.4 at worst. Our DFT code calculates the first step and VASP the further cycles. Our own scripts extrapolate the first step in plane waves and k-points, add the cycles' change, and interpolate onto denser bands."}, "notes": ["evGW₀, by VASP on top of our DFT code's G₀W₀, on the structure that r²SCAN+rVV10 relaxed in our DFT code, without spin–orbit coupling or phonons. The levels in G are iterated, while the orbitals and the screening stay r²SCAN's."], "values": {"band_gap_by_evGW₀_in_eV": 1.96, "least_direct_gap_by_evGW₀_in_eV": 1.96}, "structure": {"cell": {"a": 6.292, "c": 12.475}, "sites": [["Cd", "2a", 0, 0, 0], ["In", "2b", 0, 0, 0.5], ["In", "2c", 0, 0.5, 0.25], ["Te", "8g", 0.2236, 0.2721, 0.6376]], "relaxed_in": "r²SCAN+rVV10", "starting_structure": "a measured one from the Crystallography Open Database"}, "notes_on_the_results": {"notes": ["Band gap by evGW₀: 1.96 eV, direct, at Γ.", "Between the two edge states r²SCAN gives a gap of 1.37 eV, one step of GW from it gives 1.87 and evGW₀ gives 1.96.", "One step keeps only the share Z of the correction, 0.77 at the top and 0.79 at the bottom, and iterating the levels restores part of the rest.", "Convergence: the first step is our DFT code's, extrapolated in its k-mesh and basis, with a remainder that is fitted to higher cutoffs in small cells. What the cycles add to it is VASP's, on 16 k-points with the screening cut off at 100 eV. The numerical error is about ±0.08 eV, its largest part from the first step's extrapolations.", "Spin–orbit coupling narrows r²SCAN's gap by 0.27 eV, which isn't included."], "on_the_method": {"caveats": ["The numerical error is about ±0.08 eV, its largest part from the first step's extrapolations."], "uncertainty_of_the_calculation": {"band gap": "0.08 eV"}}}, "run_times": {"this_calculation": ["Our DFT code, G₀W₀@r²SCAN quasiparticle energies with their ground state, 3 runs (7 atoms): from 17 s (32 k-points, 616 bands, 100 eV screening cutoff) to 40 s (4 k-points, 2,413 bands, 260 eV screening cutoff) on 16 vCPUs (AMD EPYC), summing to 89 s.", "Our DFT code, G₀W₀@r²SCAN quasiparticle energies with their ground state, 3 runs (7 atoms, 4 k-points): from 13 s (616 bands, 100 eV screening cutoff) to 39 s (1,251 bands, 165 eV screening cutoff) on 4 vCPUs (Intel Xeon), summing to 74 s.", "Our DFT code, r²SCAN+rVV10 single point with band energies (7 atoms, 36 k-points, bands at 9 k-points): 10 s on 4 vCPUs (Intel Xeon).", "Our DFT code, r²SCAN single point, 2 runs (7 atoms): 8 s (36 k-points) and 15 s (144 k-points) on 4 vCPUs (Intel Xeon).", "Our DFT code, r²SCAN single point with band energies, 2 runs (7 atoms, 36 k-points): 8 s (bands at 3 k-points) and 20 s (bands at 49 k-points) on 4 vCPUs (Intel Xeon).", "Our DFT code, r²SCAN+SOC single point with band energies (7 atoms, 36 k-points, with a search for the band edges over many further k-points): 12 s on 16 vCPUs (AMD EPYC)."]}}